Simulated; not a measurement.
{"formula": "Nd2NCl3", "space_group": "Pbcn", "property": "electric field gradients and quadrupole couplings", "method": {"name": "r²SCAN", "program": "our DFT code", "known_error": "In our tests on 74 crystals, 83 quadrupole couplings of various elements lay typically 10% from the measured ones, and within 25% four times in five, though small ones can be far off."}, "notes": ["The gradients are for atoms at rest. Vzz is the tensor's principal value of largest size. A coupling is the size of eQVzz/h, for the isotope's tabulated quadrupole moment Q (Stone, IAEA, INDC(NDS)-0833, 2021). A site's number counts its element's sites in the structure's order.", "Any hyperfine field from the 4f moments of Nd is left out.", "The remaining notes are on the crystal's structure and ground state.", "Nd is calculated as trivalent, with its 4f electrons held in the core, so their moment and levels are left out. Its PAW file is pslibrary's, regenerated with an added f projector that was set by agreement with VASP.", "The gap in r²SCAN is usually too narrow, but the 4f levels that are left out, above all Pr's and Tb's, can really lie inside a wide gap, and make the real one narrower still."], "caution": "Some of these results are doubtful; see the notes after them.", "values": {"sites": {"Nd": {"Vzz_1e21_V_per_m2": null}, "N": {"Vzz_1e21_V_per_m2": -0.91, "asymmetry": 0.43, "isotope": "14N", "quadrupole_coupling_size_MHz": 0.452, "highest_NQR_line_MHz": 0.388}, "Cl1": {"Vzz_1e21_V_per_m2": 4.92, "asymmetry": 0.84, "Vzz_axis": "along b", "isotope": "35Cl", "quadrupole_coupling_size_MHz": 9.71, "highest_NQR_line_MHz": 5.39}, "Cl2": {"Vzz_1e21_V_per_m2": 4.24, "asymmetry": 0.96, "Vzz_axis": "towards a neighbouring Nd", "isotope": "35Cl", "quadrupole_coupling_size_MHz": 8.38, "highest_NQR_line_MHz": 4.8}}}, "structure": {"cell": {"a": 13.475, "b": 6.88, "c": 6.273}, "sites": [["Nd", "8d", 0.0921, 0.1759, 0.0058], ["N", "4c", 0, 0.9925, 0.25], ["Cl", "4c", 0, 0.5017, 0.25], ["Cl", "8d", 0.2173, 0.1418, 0.3991]], "relaxed_in": "r²SCAN", "starting_structure": "a calculated one from the Materials Project"}, "ground_state": {"method": "r²SCAN", "program": "our DFT code", "energy_above_hull_meV_per_atom": 0, "magnetic_order_without_4f_moments": "none"}, "notes_on_the_results": {"notes": ["In 10²¹ V/m², Vzz comes out as +12.8 (asymmetry 0.80) at Nd. That isn't given as a value, since the 4f electrons are frozen as a round shell, which leaves out their own gradient.", "By Löwdin's projections, Cl1's p orbital along the axis of Vzz holds 1.78 electrons, and the two across it 1.86 each on average; Cl2's p orbital along the axis of Vzz holds 1.77 electrons, and the two across it 1.87 each on average. These counts move charge from anions to cations, so they compare only between sites with like neighbours, and to about 0.03 electron. In our tests an imbalance of under 0.2 electron followed the gradient poorly.", "Where the asymmetry is near 1, Vzz's sign and axis say little.", "The remaining notes are on the crystal's structure and ground state.", "Learned potentials relaxed some other structures of this formula and put them higher, and DFT didn't calculate them, so one may still be lower."]}, "run_times": {"this_property": ["Our DFT code, r²SCAN single point with electric field gradients (24 atoms, 64 k-points): 20 s on 16 vCPUs (Intel Xeon).", "Our DFT code, r²SCAN single point (24 atoms, 64 k-points): 14 s on 16 vCPUs (AMD EPYC).", "Together these used 9.1 vCPU-minutes."]}}